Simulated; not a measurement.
{"formula": "Na4LiCoF8", "space_group": "Cmmm", "property": "band gap", "method": {"name": "HSE06, without phonons or spin–orbit coupling", "program": "dft", "known_error": "In our tests on 44 magnetic insulators of 3d metals, HSE06 missed the measured gap, mostly an edge of absorption, by 0.7 eV on average, and was usually too wide."}, "notes": ["Whether the gap is direct is judged in the zone of the magnetic cell, which is twice as large as the crystal's primitive cell and folds its bands.", "Excitations within a partly filled d shell can absorb light far below this gap.", "The remaining notes are on the crystal's structure and ground state.", "r²SCAN+U can choose the wrong magnetic order, or give one to a crystal that really has none."], "caution": "The crystal's structure or ground state is in some doubt; see the notes after the results.", "values": {"band_gap_eV": 4.11, "gap_type": "direct", "least_direct_gap_eV": 4.11, "sizes_of_the_largest_moments_within_atomic_spheres_μB": {"Co": 3.2, "F": 0.11}}, "structure": {"cell": {"a": 6.508, "b": 9.038, "c": 6.315}, "sites": [["Na", "8m", 0.25, 0.25, 0.2398], ["Li", "2a", 0, 0, 0], ["Co", "2d", 0, 0, 0.5], ["F", "4i", 0, 0.2122, 0], ["F", "4j", 0, 0.217, 0.5], ["F", "8o", 0.1976, 0, 0.2772]], "relaxed_in": "r²SCAN+U (U = 2.3 eV on Co)", "starting_structure": "a calculated one, made by putting other elements into a structure from the Materials Project or the Crystallography Open Database and relaxing it with the learned potential PET-OMat"}, "ground_state": {"method": "r²SCAN+U", "program": "dft", "energy_above_hull_meV_per_atom": 36, "band_gap_eV": 2.65, "magnetic_order": "antiferromagnetic", "kind_of_order_is_decided_in_this_method": false}, "notes_on_the_results": {"notes": ["The remaining notes are on the crystal's structure and ground state.", "The magnetic order is undecided, since the lowest states are too close to rank with confidence."]}, "run_times": {"this_property": ["HSE06 single point (28 atoms, 32 k-points, spin-polarised): 69 s on 16 vCPUs (Intel Xeon)."]}}